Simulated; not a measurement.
{"formula": "CaRuSb", "space_group": "P4/nmm", "property": "Bader charges", "method": {"name": "r²SCAN, with Bader's analysis of the density", "program": "our DFT code", "known_error": "In our tests on over 100 crystals, our DFT code's and VASP's mean charges of an element differed by 0.01 e in the median, and by about 0.3 e at most, in perchlorates, where our DFT code's match a calculation with all the electrons."}, "notes": ["A Bader charge is not an oxidation state: in a salt it's usually smaller, and in an alloy it also counts how the atoms share the space.", "Our own script averages the atoms' charges, and gives any maximum of the density on a bond between two like atoms of a non-metal or metalloid to those atoms.", "Electrons between the atoms, as in an electride, count as an atom's unless the density has a maximum there.", "The values leave out spin–orbit coupling."], "structure": {"origin_choice": 2, "cell": {"a": 4.461, "c": 6.915}, "sites": [["Ca", "2c", 0.25, 0.25, 0.3071], ["Ru", "2a", 0.75, 0.25, 0], ["Sb", "2c", 0.25, 0.25, 0.7929]], "relaxed_in": "r²SCAN", "starting_structure": "a calculated one from the Alexandria database"}, "values": {"mean_charges_e": {"Ca": 1.35, "Ru": -0.7, "Sb": -0.65}, "mean_basin_volumes_Å3": {"Ca": 14.8, "Ru": 20.5, "Sb": 33.5}}, "ground_state": {"method": "r²SCAN", "program": "our DFT code", "energy_above_hull_meV_per_atom": 113, "magnetic_order": "none"}, "run_times": {"this_property": ["Our DFT code, r²SCAN single point with Bader charges (6 atoms, 640 k-points): 17 s on 4 vCPUs (AMD EPYC)."]}}